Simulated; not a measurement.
{"formula": "BaAuGa3", "space_group": "I4mm", "property": "plasma frequency and Fermi velocity", "method": {"name": "r²SCAN", "program": "The DFT code and BoltzTraP2 26.3.1", "known_error": "In our tests on 28 metals, its plasma frequencies missed the measured ones by 13% in the median and were mostly too high, most of all in the magnets Fe and FeSn, at 1.7 and 2.6 times the measured."}, "notes": ["BoltzTraP2 interpolated the bands from 180 irreducible k-points. The sums over the Fermi surface are at 300 K, without spin–orbit coupling. The plasma frequency is Drude's, unscreened. All electrons are taken to have one mean free path λ, which isn't calculated. Correlations that make electrons heavier are left out."], "structure": {"cell": {"a": 4.521, "c": 11.066}, "sites": [["Ba", "2a", 0, 0, 0], ["Au", "2a", 0, 0, 0.3714], ["Ga", "2a", 0, 0, 0.6131], ["Ga", "4b", 0, 0.5, 0.2474]], "relaxed_in": "r²SCAN", "starting_structure": "a calculated one from the Alexandria database"}, "values": {"plasma_frequency_eV": 5.35, "rms_fermi_velocity_1e5_m_per_s": 7.8, "resistivity_times_mean_free_path_1e-16_ohm_m2": 14.0, "lowest_plasma_frequency_eV": 4.35, "highest_plasma_frequency_eV": 5.79, "resistivity_times_mean_free_path_along_best_axis_1e-16_ohm_m2": 11.7, "resistivity_times_mean_free_path_along_worst_axis_1e-16_ohm_m2": 23.0}, "ground_state": {"method": "r²SCAN", "program": "dft", "energy_above_hull_meV_per_atom": 14, "magnetic_order": "none"}, "notes_on_the_results": {"notes": ["The plasma frequency is 5.79 eV in the ab plane and 4.35 along c, with a root mean square of 5.35. On their own k-mesh, these sums have 0.41 states per eV and atom at the Fermi level.", "The resistivity times λ is 11.7 × 10⁻¹⁶ Ω m² in the ab plane and 23.0 along c, with a harmonic mean of 14.0.", "The remaining notes are on the crystal's structure and ground state.", "The crystal lies 14 meV per atom above another structure of this formula, one built by analogy with a form of BaAuCd₃, in space group Cmcm."]}, "run_times": {"this_property": ["r²SCAN single point with band energies, 3 runs (5 atoms, 400 k-points): from 14 s (bands at 66 k-points) to 40 s (bands at 320 k-points) on 4 vCPUs (AMD EPYC), summing to 78 s.", "BoltzTraP2, band interpolation and Boltzmann transport, 2 runs (5 atoms, 3 bands): 8 s (180 irreducible k-points) and 9 s (66 irreducible k-points) on 4 vCPUs (Intel Xeon).", "Together these used 6.3 vCPU-minutes."]}}